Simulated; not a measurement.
{"formula": "MnP4O11", "space_group": "P2_1/c", "property": "magnetic ground state among collinear orders", "method": {"name": "r²SCAN+U (U = 1.7 eV on Mn)", "program": "dft", "known_error": "On oxides and halides with a U in our tests, it told rightly whether a magnet has a net moment or is an antiferromagnet in 158 of 184, missed measured ordered moments by 0.3 μB on average, and gave an order to 10 of 11 that really have none. Its competing phases and elements may have used one too. Put on one zero, their energies agreed within 0.13 meV per atom in nine of ten, but about one magnetic run in fifty ended in another state."}, "notes": ["The moments are spins alone, and a site's is that within a sphere whose radius is about 0.4 of its atom's shortest bond.", "In our tests on oxides of divalent Mn or Ni, the gap in r²SCAN with a U was mostly too narrow, by up to 1.8 eV."], "caution": "Some of these results are doubtful; see the notes after them.", "structure": {"cell": {"a": 8.284, "b": 12.501, "c": 11.423, "beta": 131.36}, "sites": [["Mn", "4e", 0.0086, 0.469, 0.2368], ["P", "4e", 0.0006, 0.7113, 0.4001], ["P", "4e", 0.3445, 0.5035, 0.1598], ["P", "4e", 0.3508, 0.1517, 0.1007], ["P", "4e", 0.3504, 0.6672, 0.732], ["O", "4e", 0.0018, 0.6023, 0.3521], ["O", "4e", 0.0368, 0.1926, 0.6885], ["O", "4e", 0.1661, 0.2172, 0.0695], ["O", "4e", 0.2115, 0.5316, 0.1984], ["O", "4e", 0.2242, 0.7334, 0.578], ["O", "4e", 0.2209, 0.6047, 0.751], ["O", "4e", 0.2598, 0.0131, 0.5001], ["O", "4e", 0.2915, 0.0829, 0.9746], ["O", "4e", 0.4644, 0.0933, 0.26], ["O", "4e", 0.4849, 0.1017, 0.7643], ["O", "4e", 0.4873, 0.7435, 0.3625]], "relaxed_in": "r²SCAN+U (U = 1.7 eV on Mn)", "starting_structure": "a measured one from the Crystallography Open Database"}, "values": {"magnetic_order": "antiferromagnetic", "kind_of_order_is_decided_in_this_method": false, "net_moment_μB_per_formula_unit": 0.0, "site_moments_μB": {"Mn": [4.29, -4.29]}, "list_of_orders": [{"order": "spins opposed in all of the Mn–Mn pairs at 5.37 Å, all at 6.16 Å, none at 6.19 Å and all at 6.26 Å", "energy_meV_per_magnetic_atom": -0.5}, {"order": "the ground state's order (spins opposed in all of the Mn–Mn pairs at 5.37 Å, all at 6.16 Å, all at 6.19 Å and all at 6.26 Å)", "energy_meV_per_magnetic_atom": -0.4}, {"order": "spins opposed in none of the Mn–Mn pairs at 5.37 Å, none at 6.16 Å, none at 6.19 Å and all at 6.26 Å", "energy_meV_per_magnetic_atom": -0.4}, {"order": "spins opposed in none of the Mn–Mn pairs at 5.37 Å, none at 6.16 Å, all at 6.19 Å and all at 6.26 Å", "energy_meV_per_magnetic_atom": -0.4}, {"order": "parallel spins", "energy_meV_per_magnetic_atom": 0}]}, "ground_state": {"method": "r²SCAN+U", "program": "dft", "energy_above_hull_meV_per_atom": 0}, "notes_on_the_results": {"notes": ["By their coarse meshes of k-points, the list's energies can be several meV off.", "The lowest orders that were compared lie within 1 meV per magnetic atom of each other, so in this method the crystal would order only below about 10 K, if at all, unless other pairs of spins couple more strongly.", "The magnetic order is undecided, since the lowest states are too close to rank with confidence. One of them has a net moment of 2.5 μB per formula unit, and the values are for another. Spins are opposed in all of the Mn–Mn pairs at 5.37 Å and in all at 6.16 Å. The spins form alternating (011) layers, 3.4 to 3.7 Å apart.", "This is the lowest state found from 17 collinear starts. The list's distances and energies, per Mn, are from rougher runs with fewer k-points, on the structure relaxed from parallel spins. With the full k-points, and relaxed only where that promised a gain, this state lies 0.4 meV per Mn below parallel spins. Relaxing this order promised next to no gain, so its structure is the one to which the parallel start relaxed. The gap depends on the order: in r²SCAN+U and on the same k-points, another state, with a net moment of 2.5 μB per formula unit, has a gap that is 0.07 eV narrower. In the rougher runs, an opposed order at −0.5 meV per Mn has a gap in r²SCAN+U that is 0.12 eV wider than parallel spins'. The list leaves out further states, from −0.3 up."]}}